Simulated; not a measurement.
{"formula": "Fe3Sn2", "space_group": "R-3m", "property": "sound speeds, the Debye temperature, and rough estimates of the thermal conductivity", "method": {"name": "Christoffel's equation for sound, starting from the crystal as relaxed in AM05", "program": "VASP 6.6.1", "run_in": "AM05", "by_quantity": ["Debye temperature, longitudinal speed of sound, transverse speed of sound: AM05, from the elastic constants"], "in_general": "The elastic constants, from strained cells in the ground state's own method, give the speeds and the Debye temperature. Cahill's model gives the conductivity of a glass, and Slack's formula a rough one for the crystal, with no scattering calculated and the anharmonicity guessed from Poisson's ratio. In our test on 51 measured crystals, with r²SCAN's elastic constants, Slack's was typically off by a factor of 2.6, either way. The ground state's own program gives the stresses. Our own scripts fit the elastic constants to them, and apply the published formulas."}, "caution": "Some of these results are doubtful; see the notes after them.", "structure": {"cell": {"a": 5.239, "c": 19.4}, "sites": [["Fe", "18h", 0.1599, 0.8401, 0.447], ["Sn", "6c", 0, 0, 0.105], ["Sn", "6c", 0, 0, 0.3309]], "relaxed_in": "AM05", "starting_structure": "a calculated one from the Materials Project"}, "values": {"longitudinal_sound_speed_of_a_polycrystal_in_km/s": 4.84, "shear_sound_speed_of_a_polycrystal_in_km/s": 2.74, "Debye_mean_of_the_sound_speeds_in_km/s": 3.03, "highest_sound_speed_in_any_direction_in_km/s": 5.19, "lowest_sound_speed_in_any_direction_in_km/s": 2.45, "acoustic_impedance_of_a_polycrystal_in_MRayl": 42.4, "Debye_temperature_from_the_elastic_constants_in_K": 363, "least_lattice_thermal_conductivity_at_300_K_by_Cahill's_model_in_W/(m_K)": 0.84, "lattice_thermal_conductivity_at_300_K_by_Slack's_formula_in_W/(m_K)": null}, "notes_on_the_results": {"notes": ["Sound, from the elastic constants by VASP's AM05: in a polycrystal 4.84 km/s lengthwise and 2.74 in shear, from a bulk modulus of 118 GPa, a shear modulus of 65.6 GPa and a density of 8.75 g/cm³. Its acoustic impedance is 42.4 MRayl.", "The three waves' speeds in km/s are 5.15, 2.89 and 2.45 along a; 4.65, 2.66 and 2.66 along c. Over all directions they range from 2.45 to 5.19.", "Debye temperature: 363 K, from a mean speed of 3.03 km/s, which is over the single crystal's directions and weights the slowest waves most.", "Cahill's model gives 0.84 W/(m K) at 300 K for the conductivity that its lattice would have as a glass, which is roughly the least that it could have.", "In AM05 it is a metal, whose electrons carry and scatter heat, so Slack's estimate is left out.", "A strain moves atoms by up to 0.06 Å, so a constant may depend on the strain's size."]}, "run_times": {"this_calculation": ["The learned potential PET-OMat, finite-difference Hessian to precondition DFT's relaxation, 5 runs (10 atoms): 8 to 11 s each on 4 vCPUs (Intel Xeon), summing to 50 s.", "VASP, AM05 relaxation in a fixed cell for the elastic constants, 5 runs (10 atoms, 11×11×11 k-mesh, spin-polarised): from 24 min (2 steps) to 4.3 h (4 steps) on 16 vCPUs (AMD EPYC), summing to 15 h.", "VASP, AM05 single point for the elastic constants (10 atoms, 11×11×11 k-mesh, spin-polarised): 15 min on 16 vCPUs (AMD EPYC).", "Together these used 248 vCPU-hours."]}}